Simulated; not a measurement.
{"formula": "MgGa2Te4", "space_group": "I422", "property": "band gap", "method": {"name": "HSE06, without phonons or spin–orbit coupling, but for the values that name the coupling", "program": "dft", "known_error": "In our tests on 27 semiconductors to which it gave under 1 eV, HSE06 missed the measured gap by 0.2 eV on average."}, "notes": ["HSE06's band edges were sought on its k-mesh, at points where the ground state's bands lie at or near their edges, and where its own levels pointed to a narrower gap. So a place that symmetry doesn't fix is usually taken from those bands, and is only rough.", "The change that spin–orbit coupling makes to the gap is from HSE06 made self-consistent with it.", "In our tests on 16 gaps under 4 eV, HSE06 with the coupling was 0.2 eV narrower than measured on average, and it can be 1 eV narrower in an ionic crystal.", "Coordinates of k are in the reciprocal axes of the conventional cell."], "caution": "Some of these results are doubtful; see the notes after them.", "structure": {"cell": {"a": 7.878, "c": 6.623}, "sites": [["Mg", "2a", 0, 0, 0], ["Ga", "4c", 0, 0.5, 0], ["Te", "8j", 0.1835, 0.6835, 0.25]], "relaxed_in": "r²SCAN+rVV10", "starting_structure": "a guess, made by putting other elements into another crystal's structure, and relaxing or resizing it with learned potentials"}, "values": {"band_gap_eV": 0.2, "gap_type": "indirect, but nearly direct", "valence_top_at": "near k = (0.22, 0.22, 0)", "conduction_bottom_at": "Γ", "least_direct_gap_eV": 0.22, "least_direct_gap_at": "Γ", "band_gap_with_spin_orbit_eV": 0.0}, "ground_state": {"method": "r²SCAN+rVV10", "program": "dft", "energy_above_hull_meV_per_atom": 172, "band_gap_eV": 0.1, "band_gap_with_spin_orbit_eV": 0.0, "magnetic_order": "none"}, "notes_on_the_results": {"notes": ["At their nearest, the two edges' k-points lie 0.25 Å⁻¹ apart.", "With the coupling, any gap is under 0.05 eV.", "The remaining notes are on the crystal's structure and ground state.", "The crystal lies 172 meV per atom above another structure of this formula, one built by analogy with a form of ZnGa₂Te₄, in space group I-4."]}, "run_times": {"this_property": ["HSE06 single point with band energies, 6 runs (7 atoms): from 29 s (4×4×4 k-mesh, bands at 2 k-points) to 43 s (5×5×5 k-mesh, bands at 4 k-points) on 16 vCPUs (Intel Xeon), summing to 3.6 min.", "HSE06+SOC single point with band energies (7 atoms, 4×4×4 k-mesh, bands at 1 k-point): 6.0 min on 16 vCPUs (Intel Xeon).", "Together these used 2.5 vCPU-hours."]}}